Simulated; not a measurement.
{"formula": "Sn3As2Te6", "space_group": "R-3m", "property": "refractive index and optical absorption", "method": {"name": "r²SCAN+rVV10 by independent particles, moved to HSE06's gap, without excitons, local fields, phonons or spin–orbit coupling", "program": "dft"}, "notes": ["Local fields would lower the index and the absorption most for light polarised perpendicular to its layers.", "Coordinates of k are in the reciprocal axes of the conventional cell."], "caution": "Some of these results are doubtful; see the notes after them.", "structure": {"cell": {"a": 4.28, "c": 62.025}, "sites": [["Sn", "3a", 0, 0, 0], ["Sn", "6c", 0, 0, 0.2711], ["As", "6c", 0, 0, 0.4547], ["Te", "6c", 0, 0, 0.0923], ["Te", "6c", 0, 0, 0.1886], ["Te", "6c", 0, 0, 0.3642]], "relaxed_in": "r²SCAN+rVV10", "starting_structure": "a guess, made by putting other elements into another crystal's structure, and relaxing or resizing it with learned potentials"}, "values": {"refractive_index_at_589_nm": null, "onset_of_direct_absorption_at_1_per_μm_eV": null}, "ground_state": {"method": "r²SCAN+rVV10", "program": "dft", "energy_above_hull_meV_per_atom": 34, "magnetic_order": "none"}, "notes_on_the_results": {"notes": ["The unshifted direct gap is under 0.15 eV. The dipoles grow as one over that gap, and a shift doesn't shrink them, so the absorption near the edge can be far too high. So none of the figures in these notes is given as a value.", "Optical spectrum by independent particles, in the DFT code with r²SCAN+rVV10, without excitons, local fields, phonons or spin–orbit coupling. Every transition is moved up by 0.07 eV, which makes the least direct gap 0.18 eV, as in HSE06. The band gap in HSE06 is 0.15 eV, and without phonons nothing is absorbed between the two.", "The transition across r²SCAN+rVV10's least direct gap, at a point near k = (0, 0.08, 0.33), is allowed: its Kane energy 2|p|²/m is 1.03 eV, as a mean over polarisations (0.86 across c and 1.4 along c).", "Averaged over polarisations, absorption reaches 1 per μm (10⁴ cm⁻¹) at 0.18 eV, which is 0.03 eV above the band gap of 0.15 eV, and 10 per μm at 0.56 eV. At 589 nm (2.10 eV) it is 117 per μm.", "Up to 7 eV, the mean ε₂, smoothed by 0.1 eV, has peaks of 39 at 0.3 eV and 94 at 1.1 eV.", "With the ions held, the mean permittivity is 97.67 in the static limit, for a long-wave index of 9.88 and a birefringence of 2.260. At 589 nm the mean refractive index is 3.93 (3.83 across c and 4.11 along c), with a birefringence of 0.286. That photon's energy lies above the direct gap, so the index there is the real part of a complex one, and can change fast with the wavelength. The mean index doesn't rise from 656 nm to 486, where it is 4.03 and 2.36, so it has no Abbe number.", "Sunlight (AM1.5G) offers 69.0 mA/cm² above the band gap of 0.15 eV, of which a film 500 nm thick on a mirror, with no reflection at its front, absorbs 69.0. With only the radiative loss of a perfect absorber with that gap, the film's efficiency would be 0.6%.", "The remaining notes are on the crystal's structure and ground state.", "In r²SCAN+rVV10, a gap as narrow as this crystal's is often half the real one, or less.", "Spin–orbit coupling takes the ground state's density of states at the Fermi level from 0.00 to 0.03 per eV per atom."], "on_the_method": {"known_error": "Our tests don't cover a spectrum that fails its checks."}}, "run_times": {"this_property": ["HSE06 single point with band energies, 10 runs (11 atoms, 49 k-points): from 46 s to 56 s (both of those: bands at 11 k-points) on 16 vCPUs (AMD EPYC), summing to 8.0 min.", "r²SCAN+rVV10 single point with independent-particle optics (11 atoms, 121 k-points, 142 bands, k·p interpolation between the k-points): 61 s on 4 vCPUs (AMD EPYC).", "r²SCAN+rVV10 single point with independent-particle optics (11 atoms, 121 k-points, 1 k-point for the optics, 15 empty bands): 39 s on 4 vCPUs (AMD EPYC).", "Together these used 2.2 vCPU-hours."]}}